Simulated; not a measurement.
{"formula": "Tl2Sn2Si2O7", "space_group": "P-3m1", "property": "band gap under pressure", "method": {"name": "r²SCAN, from cells of slightly less and more volume with the shape and atoms relaxed, at 0 K", "program": "dft", "known_error": "In our tests of r²SCAN on nine mostly stiff crystals without moments, the gap's dE/d ln V was on average 1.0 eV from the measured one and its dE/dP 7 meV per GPa, though a soft crystal's error per GPa can be many times that."}, "notes": ["The slopes leave out spin–orbit coupling, which can change them.", "The remaining notes are on the crystal's structure and ground state.", "The gap in r²SCAN is typically 20 to 30% too narrow, by our tests."], "caution": "Some of these results are doubtful; see the notes after them.", "structure": {"cell": {"a": 5.601, "c": 7.995}, "sites": [["Tl", "2d", "1/3", "2/3", 0.4006], ["Sn", "2d", "1/3", "2/3", 0.8833], ["Si", "2c", 0, 0, 0.2047], ["O", "1a", 0, 0, 0], ["O", "6i", 0.1592, 0.8408, 0.7308]], "relaxed_in": "r²SCAN", "starting_structure": "a calculated one, made by putting other elements into a structure from the Materials Project or the Crystallography Open Database and relaxing it with the learned potential PET-OMat"}, "values": {"gap_slope_with_pressure_meV_per_GPa": -33.5, "gap_slope_with_log_volume_eV": 1.45, "least_direct_gap_slope_with_log_volume_eV": null, "hydrostatic_bulk_modulus_GPa": 43.3}, "ground_state": {"method": "r²SCAN", "program": "dft", "energy_above_hull_meV_per_atom": 0, "band_gap_eV": 2.63, "band_gap_with_spin_orbit_eV": 2.56, "magnetic_order": "none"}, "notes_on_the_results": {"notes": ["With 2% less and more volume (steps of 0.02 in ln V), and the shape and atoms relaxed, the pressure changes by +0.95 and −0.79 GPa, which is a bulk modulus of 43.3 GPa. Each 1% of volume changes a by 0.15% and c by 0.70%.", "The r²SCAN gap changes by −31 meV when squeezed and by +27 meV when stretched, so dE/d ln V is 1.45 eV and dE/dP is −33.5 meV per GPa.", "The least direct gap changes by −11 meV when squeezed and by −1 meV when stretched. Those make no single slope. The squeezed side alone gives a dE/d ln V of 0.56 eV and the stretched side −0.05, and neither counts as a result."]}, "run_times": {"this_property": ["r²SCAN relaxation in a fixed cell, 5 runs (13 atoms, 240 k-points): from 10 s (1 step) to 16 s (5 steps) on 16 vCPUs (Intel Xeon), summing to 63 s.", "r²SCAN single point with band energies, 3 runs (13 atoms, 48 k-points): from 21 s (bands at 31 k-points) to 22 s (bands at 37 k-points) on 4 vCPUs (Intel Xeon), summing to 65 s.", "Together these used 21 vCPU-minutes."]}}